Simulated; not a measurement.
{"formula": "C5H9N2O8Tm", "space_group": "C222_1", "property": "lattice thermal conductivity", "of": {"temperature_K": 600}, "method": {"name": "the phonons' Boltzmann equation with three-phonon, four-phonon and isotope scattering, and wave-like tunnelling between branches, on forces from r²SCAN+rVV10", "program": "Our DFT code, phono3py 4.13 and FourPhonon 1.3, with our own scripts for the force constants", "known_error": "In our tests near 300 K, some in PBEsol, crystals that were too anharmonic for this method or had imaginary modes came out at 0.3 to 4 times the measured value."}, "notes": ["An element's sites are numbered in the order in which the structure lists them.", "Wavevectors q are in the reciprocal axes of the conventional cell. After ≡ comes the shortest equivalent one.", "Our tests of these vibrations against measurement had no crystal with a partly filled 4f shell in the core.", "The remaining notes are on the crystal's structure and ground state.", "Tm is calculated as trivalent, with its 4f electrons held in the core, so their moment and levels are left out. Its PAW file is pslibrary's, regenerated with an added f projector that was set by agreement with VASP.", "Tm's empty 4f level may really lie below the conduction band, and narrow the gap.", "The gap in r²SCAN+rVV10 is usually too narrow, unless a real 4f level lies inside it."], "caution": "Some of these results are doubtful; see the notes after them.", "structure": {"cell": {"a": 6.564, "b": 18.171, "c": 8.292}, "sites": [["N", "8c", 0.1417, 0.0603, 0.3337], ["H", "4a", 0.2525, 0, 0], ["H", "4b", 0, 0.1536, 0.25], ["H", "4b", 0, 0.8111, 0.25], ["H", "8c", 0.1605, 0.0046, 0.3275], ["H", "8c", 0.207, 0.2088, 0.0573], ["H", "8c", 0.2395, 0.0915, 0.4005], ["Tm", "4b", 0, 0.3568, 0.25], ["C", "4a", 0.4206, 0, 0], ["C", "4b", 0, 0.0937, 0.25], ["C", "4b", 0, 0.8717, 0.25], ["C", "8c", 0.2335, 0.2555, 0.9746], ["O", "8c", 0.0121, 0.4491, 0.0715], ["O", "8c", 0.1669, 0.0961, 0.7725], ["O", "8c", 0.173, 0.3178, 0.0186], ["O", "8c", 0.1771, 0.257, 0.3436]], "relaxed_in": "r²SCAN+rVV10", "starting_structure": "a measured one from the Crystallography Open Database"}, "values": {"conductivity_W_per_m_K": null}, "ground_state": {"method": "r²SCAN+rVV10", "program": "our DFT code", "energy_above_hull_meV_per_atom": 122, "magnetic_order_without_4f_moments": "none"}, "notes_on_the_results": {"notes": ["The conductivity isn't settled, since at 600 K the calculated widths of its phonons are on average 77.7% of their frequencies, counting none as over 100%, and we trust this perturbation theory only up to 8%. Without four-phonon scattering, whose calculated rates are unsure once they are so high, the mean width would be 16.7%. The fitted force constants give no imaginary phonon.", "The solution itself came to 3.00 W/(m K), as a mean over directions. That and the figures below may be far off, and count as no values. In our tests, crystals that were too anharmonic mostly came out at 0.4 to 0.9 times their measured conductivities, but CuI at 4 times. The force constants were fitted to the forces in 70 randomly displaced supercells, with Born charges found by perturbation theory in our DFT code with r²SCAN.", "By direction, the solution came to 2.49 W/(m K) along a, 4.82 along b and 1.70 along c.", "The heat capacity is 2.80 MJ/(m³ K). In displacements as large as classical thermal motion's, the cubic forces are 20% of the harmonic ones. The strongest bonds set that figure, which says little of a loosely held atom. Over all the modes, most of which carry little heat, the phonons' widths are on average 77.7% of their frequencies, and would be 16.7% without four-phonon scattering. Four-phonon collisions make 84% of the scattering of those that carry the heat.", "Half of the heat is carried by phonons below 240 cm⁻¹, and nine tenths below 815, in a spectrum that reaches 3479 and whose widest gap runs from 1751 to 2957. Half is carried by free paths of over 0.05 nm, in modes that hold 1.8% of the heat capacity. Half is carried by phonons that are faster than 1.1 km/s, and half by those that live longer than 0.04 ps. These medians follow whichever modes still carry the heat, so more scattering can raise them. Those figures are of the mean over directions. In the worst one, half of the heat is carried by modes that hold 1.1% of the heat capacity, and the carriers' velocities have a median component that way of 0.91 km/s, and their lifetimes a median of 0.04 ps. In the best, those are 0.32%, 1.1 km/s and 0.05 ps.", "By frequency, in steps of 200 cm⁻¹ from zero, the shares of the heat are 48, 28, 3, 6, 7, 0, 1, 2 and 7%. By branch, counted from the lowest at each wavevector, the first 6 carry 21, 18, 4, 1, 0 and 0%, and the other 144 together 56%.", "These are the 8 modes with the largest shares of the heat on this mesh of 90 wavevectors, each with its number of equivalent wavevectors, its frequency, speed and lifetime, and their joint share: branch 1 at q = (1/5, 0, 0), ×2, 20 cm⁻¹, 2.1 km/s, 0.18 ps, 7.3%; branch 2 at q = (1/5, 1/3, 0), ×4, 33 cm⁻¹, 2.9 km/s, 0.06 ps, 6.8%; branch 1 at q = (1/5, 1/3, 0), ×4, 30 cm⁻¹, 2.1 km/s, 0.06 ps, 4.2%; branch 2 at q = (1/5, 0, 0), ×2, 27 cm⁻¹, 2.4 km/s, 0.07 ps, 3.9%; branch 1 at q = (0, 1/3, 1/3), ×4, 28 cm⁻¹, 2.0 km/s, 0.04 ps, 3.2%; branch 66 at q = (1/5, 2/3, 1/3), ×8, 338 cm⁻¹, 1.3 km/s, 0.08 ps, 2.6%; branch 3 at q = (0, 1/3, 0), ×2, 37 cm⁻¹, 5.8 km/s, 0.02 ps, 2.2%; branch 2 at q = (1/5, 1/3, 1/3), ×8, 45 cm⁻¹, 1.8 km/s, 0.02 ps, 1.7%. The modes nearest Γ also stand for the longer waves that the mesh misses, so their shares, and those of the lowest frequencies, depend on the mesh. The four-phonon rates are sampled at random, so the lifetime and share of a mode that is scattered mostly that way can be far off.", "It would be 3% higher without four-phonon scattering, the same with one isotope of each element, and the same by relaxation times, which treat every collision as resisting the flow. Tunnelling between modes gives 100% of it, or 3.0 W/(m K), which is left out of the shares of the heat above. In grains of 100 nm, whose walls scatter every phonon, it is 3.00 W/(m K), or 100% as much. That includes 3.0 W/(m K) of tunnelling, which was calculated again with the walls' scattering added to the modes' widths. Of the heat in those grains, tunnelling aside, half is carried below 241 cm⁻¹ and nine tenths below 815, and the lowest three branches carry 43%. With tunnelling, the conductivity within such a grain is 2.49 W/(m K) along a, 4.82 along b and 1.70 along c. Tunnelling isn't calculated again for the mean values without four-phonon scattering and with one isotope of each element, but is held at 3.0 W/(m K).", "By the fitted force constants, the lowest optical mode at Γ is 50 cm⁻¹, with 41% of its kinetic energy on O (13% on O1 and 12% on O4), 32% on Tm, 13% on C and 10% on N; and the lowest mode of the waves that double the cell, at q = (1, 0, 1/2) ≡ (0, 1, 1/2), is 31 cm⁻¹, with 51% of its kinetic energy on Tm and 36% on O (13% on O1 and 11% on O2). Under 40 cm⁻¹ the fit can be off by tens of cm⁻¹, and can hide a weak instability. A mode can be low because its atoms are heavy, so these shares needn't show which atom is held most loosely.", "At 600 K its phonons are strongly damped. Heat then also shifts their frequencies, which is left out, and can change the value by a third or more. The widths and the four-phonon share may be too high, and the conductivity too low, since the crystal has stiff bonds, with phonons up to 3479 cm⁻¹, and where such bonds swing, as in a molecular ion, this method can overstate four-phonon scattering. The 4f levels of Tm, which scatter phonons and hold heat in a real crystal, are left out. Hydrogen's zero-point motion is large, and its effect on the force constants is left out. In our test, r²SCAN gave LiH 1.5 times its measured conductivity, and NaH 3 times a pressed pellet's.", "A separate calculation of its harmonic spectrum, by frozen waves, found no imaginary mode at its own wavevectors."]}, "run_times": {"this_property": ["Drawing of randomly displaced supercells: 7 s on 4 vCPUs (AMD EPYC).", "Our DFT code, r²SCAN+rVV10 single point, 74 runs: from 10 s (150 atoms, 4 k-points) to 71 s (250 atoms, 4 k-points) on 16 vCPUs, summing to 39 min.", "Our DFT code, r²SCAN DFPT permittivity and Born charges with their ground state (50 atoms, 24 k-points): 3.3 min on 16 vCPUs (Intel Xeon).", "phono3py and FourPhonon, phonon Boltzmann transport with three-phonon scattering and randomly sampled four-phonon processes, after a fit of force constants to given forces (50 atoms, 90 three-phonon q-points): 23 min on 16 vCPUs (AMD EPYC).", "Together these used 17 vCPU-hours."]}}